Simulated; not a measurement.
{"fragment": "CH2CNCH2", "formula": "C3H4N", "face": "IrSi(011)", "about": "Part of a network of reactions for the thermal atomic layer deposition of IrSi on itself. The slab was cut from the crystal at rev-vdW-DF2's lattice (a = 5.556, b = 3.295, c = 6.265 Å), and is 7.4 Å thick, with its lowest 50% of atoms held and Si outermost. In rev-vdW-DF2 it had the lowest surface energy, by only 1 to 3%, of 38 endings of 9 low-index faces that aren't polar, each in its smallest cell, at chemical potentials midway between those of the film's equilibria with its two neighbouring solids. In rev-vdW-DF2's tests of this slab with Cl, CO and an adatom, a finer k-mesh than the energies' moved an energy of adsorption by up to 0.03 eV (1.6%), and more held layers by 0.07 eV (4.1%), where the percentages are of those energies' mean size.", "method": "Plane-wave PAW DFT. rev-vdW-DF2 made the structures and vibrations, from starts that learned potentials proposed, and r²SCAN+rVV10, optB88-vdW and RPBE are single points on those structures. optB88-vdW is close kin to rev-vdW-DF2, so their agreement shows little, and RPBE has no dispersion, so it binds large fragments too weakly. A star marks what is adsorbed. Each fragment is alone in its cell on a clean face, where a film that grows is crowded and rough. Energies are electronic, with no zero-point energy unless they say so. The slab is Ir48Si48, with its lowest 48 atoms held, in a cell of 1.57 nm² by 22.5 Å, with a dipole correction. Its k-mesh is 2×2 shifted for structures and 2×2 shifted for energies, which are extrapolated from a Gaussian smearing of 0.2 eV. Each energy had a search for lower electronic states. rev-vdW-DF2's also tested for a magnet, and the other methods have spin only where it found one. Free molecules and solids were relaxed in rev-vdW-DF2 too, in cells and meshes of their own, and each method has one cutoff for them and the slab. Atoms count as bonded within 1.22 times the sum of their covalent radii plus 0.1 Å, and hollows of different stacking aren't told apart. Wavenumbers are with the slab held still, so by the reduced mass the stretch of a bond to one of its atoms is too low, by up to about half where that atom is much the lighter.", "search": "The learned potential PET-MAD relaxed 112 starts, which were made by docking it at random sites. It then tried 64 changes to the lowest. Another learned potential relaxed 144 more starts. DFT relaxed 5 of the proposed structures.", "known_errors": ["Against 9 binding energies of H, O and small molecules on Ru, Rh and Ir, derived from measurements, the mean absolute error was 0.33 eV (29% of the mean size) in rev-vdW-DF2, 0.49 (43%) in r²SCAN+rVV10, 0.33 (29%) in optB88-vdW and 0.29 (25%) in RPBE. In rev-vdW-DF2, all of them were too strong. RPBE's error is mostly that of NH₃ and two alkanes, which it binds too weakly or not at all. In rev-vdW-DF2, 7 differences between them of over 0.2 eV (0.61 on average) were 25% off, and 100% had the right sign. So rev-vdW-DF2 missed our pass mark (0.2 eV and 25%, with differences under 50% off and 85% right in sign). Trends between faces are barely tested. No measured case had a halogen, a precursor or a large ligand, or was on Mo or a compound.", "A random 75 early fragments were searched again, about three times as hard and from another seed. In rev-vdW-DF2 that found a state over 0.1 eV lower (3% of a mean formation energy) in 6 of them, by at most 0.8 eV. The larger ones among them had had about 50 to 65 starts on PET-MAD, where later ones have 112."], "formation_energy_eV": {"reaction": "3 CH4(g) + NH3(g) → CH2CNCH2* + 5.5 H2(g)", "rev-vdW-DF2": 3.62, "r²SCAN+rVV10": 3.93, "optB88-vdW": 3.66, "RPBE": 4.88, "range": "1.26 eV, 31% of their mean size (0.31 eV without RPBE)", "signs": "agree"}, "in_rev-vdW-DF2": {"bonded": "C to 1 Si (×2); C to 1 Ir", "bonds_to_the_slab_Å": {"C1–Si(s)": [1.93], "C4–Ir(s)": [2.12], "C6–Si(s)": [2.0]}, "own_bonds_Å": {"C1–H2": 1.1, "C1–H3": 1.1, "C1–C4": 1.52, "C4–N5": 1.25, "N5–C6": 1.43, "C6–H7": 1.1, "C6–H8": 1.1}, "bader_charge_e": -1.12, "bader_charges_e": {"C1": -0.6, "H2": 0.04, "H3": 0.05, "C4": 0.64, "N5": -1.19, "C6": -0.15, "H7": 0.05, "H8": 0.04}, "work_function_eV": {"clean": 4.95, "with_it": 4.75}, "d_band_centre_of_the_bonded_atoms_when_clean_eV": -2.14, "largest_move_of_a_slab_atom_Å": 0.26, "poses_and_their_eV_above_it_on_the_structures_mesh": [["C to 1 Si (×2); C to 1 Ir", 0.0], ["C to 1 Si (×2); C to 1 Ir and 1 Si", 0.04], ["C to 1 Si (×2); C to 1 Ir; N to 1 Ir", 0.05], ["C to 1 Ir (×2); C to 1 Si", 0.07], ["C to 1 Si (×2); C to 1 Ir; N to 1 Ir", 0.1]], "structure_Å": "C1 0.00 0.00 1.82; H2 -0.04 0.91 2.43; H3 0.41 -0.82 2.43; C4 -1.38 -0.40 1.32; N5 -2.42 -0.35 2.00; C6 -3.83 -0.58 1.91; H7 -4.04 -1.60 2.27; H8 -4.33 0.12 2.60; Si(s) 0.98 0.09 0.16; Ir(s) -1.17 -1.12 -0.67; Si(s) -4.79 -0.33 0.17"}, "run_times": ["a search for a fragment's poses with the learned potential PET-MAD (104 atoms): 446 s on 16 vCPUs (Intel Xeon).", "relaxations with a learned potential, and not DFT (104 atoms): 14 s on one shared H100.", "rev-vdW-DF2 relaxation of a slab, 6 runs (96 to 104 atoms): 55 to 212 s each on 16 vCPUs (AMD EPYC, Intel Xeon).", "rev-vdW-DF2 single point on a slab, with a search for lower electronic states, 4 runs (96 to 104 atoms): 24 to 824 s each on 16 vCPUs (AMD EPYC, Intel Xeon).", "r²SCAN+rVV10 single point on a slab, with a search for lower electronic states, 2 runs (96 to 104 atoms): 126 to 162 s each on 16 vCPUs (AMD EPYC).", "optB88-vdW single point on a slab, with a search for lower electronic states, 2 runs (96 to 104 atoms): 24 to 36 s each on 16 vCPUs (AMD EPYC).", "RPBE single point on a slab, with a search for lower electronic states, 2 runs (96 to 104 atoms): 22 to 30 s each on 16 vCPUs (AMD EPYC).", "rev-vdW-DF2 force constants of an adsorbate by finite differences in the DFT code, 2 runs (104 atoms): 530 to 620 s each on 16 vCPUs (AMD EPYC)."]}